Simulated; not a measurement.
{"formula": "CaAl2Se4", "space_group": "Cccm", "property": "Seebeck coefficient against doping and temperature", "of": {"carriers": "electrons"}, "method": {"name": "Boltzmann equation at a constant relaxation time, on HSE06's bands with spin–orbit coupling, as our own script fitted them to its levels and r²SCAN's", "program": "The DFT code and BoltzTraP2 26.3.1", "known_error": "In our only tests with gaps over 1 eV in r²SCAN, on three oxides and TiCoSb, whose gaps reach 2.2 eV, it fell short of all 14 measured coefficients, typically by a third."}, "notes": ["BoltzTraP2 interpolated the bands from 344 k-points that symmetry leaves distinct, and misses further points near the edges by about 1 meV.", "Each mass is that of one parabolic band with as many electrons and the same conductivity or Seebeck coefficient.", "The values without an axis are for grains of all orientations side by side.", "While one sign of carrier conducts, the coefficient depends on how the relaxation time changes with energy, and not on its length. The second set of values has scattering in proportion to the density of states, which in doped crystals missed measurements by more, nearly always falling short, and sometimes had the wrong sign.", "Doping only moves the Fermi level in the static crystal's bands, which is crude at 10²¹ per cm³. Phonon drag and polarons are left out, and whether the crystal can be so doped or so heated isn't calculated.", "The remaining notes are on the crystal's structure and ground state.", "The gap in r²SCAN+rVV10 is typically 20 to 30% too narrow, by our tests."], "caution": "The crystal's structure or ground state is in some doubt; see the notes after the results.", "structure": {"cell": {"a": 6.209, "b": 10.594, "c": 10.605}, "sites": [["Ca", "4a", 0, 0, 0.25], ["Al", "8l", 0.0013, 0.2613, 0], ["Se", "8k", 0.25, 0.25, 0.1724], ["Se", "8l", 0.2327, 0.9215, 0]], "relaxed_in": "r²SCAN+rVV10", "starting_structure": "a calculated one from the Materials Project"}, "values": {"net_doping_per_cm3": [1e+18, 1e+19, 1e+20, 1e+21], "seebeck_coefficient_microvolt_per_K": {"300 K": [-489, -296, -139, -51], "600 K": [-618, -422, -237, -94], "900 K": [-691, -493, -301, -134]}, "seebeck_coefficient_with_scattering_by_density_of_states_microvolt_per_K": {"300 K": [-411, -219, -60, -10], "600 K": [-518, -321, -137, -20], "900 K": [-589, -392, -200, -50]}, "seebeck_coefficient_by_axis_microvolt_per_K": {"a": {"300 K": [-494, -302, -144, -41], "600 K": [-616, -419, -233, -80], "900 K": [-680, -482, -288, -116]}, "b": {"300 K": [-461, -267, -114, -98], "600 K": [-641, -446, -277, -157], "900 K": [-750, -552, -362, -194]}, "c": {"300 K": [-484, -291, -132, -55], "600 K": [-614, -417, -234, -100], "900 K": [-693, -496, -304, -144]}}, "conductivity_over_relaxation_time_1e18_per_ohm_m_s": {"300 K": [0.06, 0.59, 5.4, 35], "600 K": [0.046, 0.46, 4.3, 30], "900 K": [0.035, 0.35, 3.4, 26]}, "conductivity_over_relaxation_time_by_axis_1e18_per_ohm_m_s": {"a": {"300 K": [0.12, 1.2, 11, 72], "600 K": [0.098, 0.97, 9.2, 60], "900 K": [0.072, 0.72, 6.9, 49]}, "b": {"300 K": [0.019, 0.18, 1.3, 13], "600 K": [0.013, 0.13, 1.2, 13], "900 K": [0.013, 0.13, 1.2, 12]}, "c": {"300 K": [0.038, 0.37, 3.3, 20], "600 K": [0.028, 0.28, 2.6, 18], "900 K": [0.021, 0.21, 2.0, 16]}}, "fermi_level_above_the_conduction_band_bottom_eV": {"300 K": [-0.08, -0.02, 0.07, 0.22], "600 K": [-0.23, -0.11, 0.02, 0.2], "900 K": [-0.42, -0.24, -0.06, 0.17]}, "conductivity_mass_in_electron_masses": {"300 K": [0.47, 0.48, 0.53, 0.81], "600 K": [0.61, 0.61, 0.65, 0.94], "900 K": [0.8, 0.8, 0.84, 1.1]}, "seebeck_mass_in_electron_masses": {"300 K": [0.96, 0.98, 1.2, 1.7], "600 K": [1.3, 1.3, 1.4, 1.7], "900 K": [1.5, 1.5, 1.6, 1.7]}, "highest_power_factor_over_relaxation_time_1e10_W_per_m_K2_s": {"300 K": 13, "600 K": 32, "900 K": 48}, "doping_at_that_power_factor_per_cm3": {"300 K": 4e+20, "600 K": 4e+20, "900 K": 7e+20}, "seebeck_coefficient_at_that_power_factor_microvolt_per_K": {"300 K": -81, "600 K": -142, "900 K": -161}, "with_a_coefficient_of_at_least_100_microvolt_per_K": {"highest_power_factor_over_relaxation_time_1e10_W_per_m_K2_s": {"300 K": 12}, "doping_at_that_power_factor_per_cm3": {"300 K": 3e+20}, "seebeck_coefficient_at_that_power_factor_microvolt_per_K": {"300 K": -100}}, "gap_of_these_bands_eV": 3.85}, "ground_state": {"method": "r²SCAN+rVV10", "program": "dft", "energy_above_hull_meV_per_atom": 6, "magnetic_order": "none"}, "notes_on_the_results": {"notes": ["The bands are r²SCAN's, corrected by a fit to HSE06's own levels at 61 k-points. Near the edges the fit misses a point that is left out of it by about 29 meV, on average.", "The bands have a gap of 3.85 eV, against a gap of 3.47 eV in r²SCAN with spin–orbit coupling.", "Within 0.3 eV of their bottom, the conduction bands have minima at a point near k = (0.54, 0.01, 0) (2 valleys), at Γ (one valley, 0.13 eV higher), at a point near k = (0.32, 0.68, 0.5) (4 valleys, 0.17 eV higher), at the zone-boundary point k = (0, 1, 0) (one valley, 0.18 eV higher) and further off at other points. Here k is in the reciprocal axes of the conventional cell. Near the conduction band's bottom the fit misses one of HSE06's own levels by 99 meV, so a valley there may be only the fit's, and the electrons' masses and coefficients may be well off. Valleys with a barrier of under 15 meV between them count as one.", "The highest power factor is sought among the dopings of 10¹⁷ to 10²¹ per cm³ that give the coefficient the carriers' own sign, and leave the Fermi level within 0.5 eV of the gap. At 300 K its coefficient is under 100 μV/K in size, so the carriers' own conduction of heat would leave a poor thermoelectric.", "The remaining notes are on the crystal's structure and ground state.", "The crystal lies 6 meV per atom above another structure of this formula, one from OQMD in space group Fddd."]}, "run_times": {"this_property": ["r²SCAN single point, 2 runs (14 atoms): 10 s (32 k-points) and 17 s (108 k-points) on 4 vCPUs (AMD EPYC).", "r²SCAN single point with band energies (14 atoms, 32 k-points, bands at 55 k-points): 11 s on 16 vCPUs (AMD EPYC).", "r²SCAN single point with band energies (14 atoms, 32 k-points, bands at 26 k-points): 19 s on 4 vCPUs (AMD EPYC).", "r²SCAN+SOC single point with band energies, 9 runs (14 atoms, 32 k-points): from 10 s (bands at 3 k-points) to 46 s (bands at 66 k-points) on 16 vCPUs (AMD EPYC), summing to 4.6 min.", "Gaussian-process model of a hybrid's correction to the bands, 5 runs: 2 to 3 s each on 4 vCPUs (Intel Xeon), summing to 12 s.", "HSE06+SOC single point with band energies, 5 runs (14 atoms, 16 k-points, light settings): from 66 s (bands at 9 k-points) to 80 s (bands at 12 k-points) on 32 vCPUs (AMD EPYC), summing to 5.9 min.", "BoltzTraP2, band interpolation and Boltzmann transport (14 atoms, 15 bands, 344 irreducible k-points): 5 s on 4 vCPUs (Intel Xeon).", "BoltzTraP2, band interpolation and search for valleys (14 atoms, 15 bands, 344 irreducible k-points): 2 s on 4 vCPUs (Intel Xeon).", "Together these used 4.5 vCPU-hours."]}}